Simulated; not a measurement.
{"formula": "Ag3Br3F", "space_group": "Cmcm", "property": "plasma frequency and Fermi velocity", "method": {"name": "r²SCAN+rVV10", "program": "The DFT code and BoltzTraP2 26.3.1", "known_error": "In our tests on 28 metals, its plasma frequencies missed the measured ones by 13% in the median and were mostly too high, most of all in the magnets Fe and FeSn, at 1.7 and 2.6 times the measured."}, "notes": ["BoltzTraP2 interpolated the bands from 296 irreducible k-points. The sums over the Fermi surface are at 300 K, without spin–orbit coupling. The plasma frequency is Drude's, unscreened. All electrons are taken to have one mean free path λ, which isn't calculated. Correlations that make electrons heavier are left out."], "caution": "The crystal's structure or ground state is in some doubt; see the notes after the results.", "values": {"plasma_frequency_eV": 2.54, "rms_fermi_velocity_1e5_m_per_s": 3.34, "resistivity_times_mean_free_path_1e-16_ohm_m2": 28.3, "lowest_plasma_frequency_eV": 0.45, "highest_plasma_frequency_eV": 4.1, "resistivity_times_mean_free_path_along_best_axis_1e-16_ohm_m2": 11.3, "resistivity_times_mean_free_path_along_worst_axis_1e-16_ohm_m2": 549}, "structure": {"cell": {"a": 9.587, "b": 12.14, "c": 5.462}, "sites": [["Ag", "4c", 0, 0.1301, 0.25], ["Ag", "8g", 0.2188, 0.376, 0.25], ["Br", "4c", 0, 0.8829, 0.25], ["Br", "8g", 0.2168, 0.6221, 0.25], ["F", "4c", 0, 0.3281, 0.25]], "relaxed_in": "r²SCAN+rVV10", "starting_structure": "a calculated one from the Alexandria database"}, "ground_state": {"method": "r²SCAN+rVV10", "program": "dft", "energy_above_hull_meV_per_atom": 15, "magnetic_order": "none"}, "notes_on_the_results": {"notes": ["The plasma frequency is 4.10 eV along c, 1.53 along a and 0.45 along b, with a root mean square of 2.54. On their own k-mesh, these sums have 0.50 states per eV and atom at the Fermi level.", "The resistivity times λ is 11.3 × 10⁻¹⁶ Ω m² along c, 62.6 along a and 549 along b, with a harmonic mean of 28.3.", "The remaining notes are on the crystal's structure and ground state.", "By the formula's charges, there are holes on its Ag or its anions, which r²SCAN+rVV10 may spread too far. So the real crystal may have moments or a gap, as most other salts with such holes do in our calculations."]}, "run_times": {"this_property": ["r²SCAN+rVV10 single point with band energies, 5 runs (14 atoms, 175 k-points): from 5 s (bands at 48 k-points) to 24 s (bands at 320 k-points) on 16 vCPUs, summing to 89 s.", "BoltzTraP2, band interpolation and Boltzmann transport, 3 runs (14 atoms, 8 bands): from 3 s (48 irreducible k-points) to 4 s (128 irreducible k-points) on 4 vCPUs (AMD EPYC), summing to 10 s.", "Together these used 24 vCPU-minutes."]}}